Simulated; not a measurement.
{"formula": "MgTiCu2", "space_group": "Fm-3m", "property": "orbital make-up of the electronic states", "method": {"name": "r²SCAN, with Löwdin's projections of the states", "program": "our DFT code", "known_error": "In our tests on 61 crystals, our DFT code and VASP agreed within 0.05 eV on a centre and 1 point on a share nine times in ten, but another choice of orbitals often changes a share by 10 to 60% of itself, and typically moves a centre by 0.1 eV, or by 0.3 for an early metal's d and 0.7 for a metal's p."}, "notes": ["Our DFT code projects the states on free atoms' orbitals, made orthogonal by Löwdin's method, and our own script averages over energy, so counts and shares are approximate.", "A shell's centre is the mean energy of the middle 80% of its filled states, over all its element's atoms, and its marks are the means around their 10% and 90% points. Its count includes its share of the bonds, so a formally empty shell has one too.", "Energies are from the Fermi level, and states are counted down to −12 eV, or −17 for Ti 3d. A shell may have gaps between its marks, so its centre is a mean and needn't be a level. Weight in a distant band can pull a mark far out, and the centre too.", "Densities of states are of both spins, and are converged to about 5%, except beside narrow peaks and in dips. Those at the Fermi level are averaged over about 0.1 eV, so beside a steep edge they take in its tail.", "The rest of the states lies in shells that aren't named, such as most elements' outer s, or in no orbital, as between the atoms. Most metals' empty p shells aren't projected on, so their neighbours' counts and shares take in part of that weight."], "structure": {"cell": {"a": 6.126}, "sites": [["Mg", "4a", 0, 0, 0], ["Ti", "4b", 0.5, 0.5, 0.5], ["Cu", "8c", 0.25, 0.25, 0.25]], "relaxed_in": "r²SCAN", "starting_structure": "a calculated one from the Alexandria database"}, "values": {"filled_shells": {"Ti 3d": {"electrons_per_atom": 3.2, "centre_eV": -1.62, "lower_mark_eV": -4.2, "upper_mark_eV": -0.2}, "Cu 3d": {"electrons_per_atom": 9.7, "centre_eV": -3.34, "lower_mark_eV": -4.0, "upper_mark_eV": -2.6}}, "states_at_the_fermi_level_per_eV_per_atom": 0.5, "mean_states_per_eV_per_atom_in_ranges_from_the_fermi_level": {"−1.5 to 0 eV": 0.61, "−0.3 to 0 eV": 0.74, "0 to 0.3 eV": 0.37, "0 to 1.5 eV": 0.86}, "shares_at_the_fermi_level_percent": {"Ti 3d": 64, "Cu 3d": 11, "the rest": 25}, "states_at_the_fermi_level_per_eV_per_atom_of_its_element": {"Ti 3d": 1.26, "Cu 3d": 0.11}}, "ground_state": {"method": "r²SCAN", "program": "our DFT code", "energy_above_hull_meV_per_atom": 45, "magnetic_order": "none"}, "notes_on_the_results": {"notes": ["Within 1.5 eV of the Fermi level the density of states, per eV and atom and averaged over about 0.1 eV, is highest (2.03) at +1.20 eV. Within 1.5 eV of the Fermi level it is lowest (0.32) at +0.30 eV."]}, "run_times": {"this_property": ["Our DFT code, r²SCAN single point with density of states (4 atoms, 10×10×10 k-mesh, 19×19×19 k-mesh for the density of states): 11 s on 4 vCPUs (AMD EPYC)."]}}